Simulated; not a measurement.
{"formula": "Rb3CeU2O9", "space_group": "P3m1", "property": "refractive index and optical absorption", "method": {"name": "r²SCAN+U by independent particles, moved to HSE06's gap, without excitons, local fields, phonons or spin–orbit coupling", "program": "dft", "known_error": "We have no test on magnets, and in our tests on 54 other crystals with direct gaps over 1.2 eV, it missed the refractive index measured below the gap by 3% on average."}, "notes": ["Spin–orbit coupling, which is left out, splits a partly filled f shell, and may change the gap and this spectrum markedly.", "The onsets share the error of HSE06's gap. We have no test on such magnets, and in our tests on four magnetic dioxides of actinides HSE06 missed the measured gap by 0.3 eV on average.", "The remaining notes are on the crystal's structure and ground state.", "The ground state's moments on uranium are the spins alone, without the orbital moments that spin–orbit coupling brings. The real moments on uranium, and their order, may be quite different, or they may vanish.", "In our tests on UO₂, CeO₂ and CeF₃, the gap in r²SCAN+U was about 1 to 3 eV too narrow (against the measured gaps in Chen and Kaltsoyannis, J. Phys. Chem. C 126, 11426, 2022; Lukens et al., Chemical Science, 2023; and Itoh et al., Journal of Luminescence, 2009).", "With spin–orbit coupling a gap in r²SCAN+U is usually too narrow, so it needn't be nearer the real one than the gap without.", "r²SCAN+U can choose the wrong magnetic order, or give one to a crystal that really has none.", "With a U, an order of the f orbitals can distort a crystal far more than it really does."], "caution": "The crystal's structure or ground state is in some doubt; see the notes after the results.", "values": {"refractive_index_at_long_wavelengths": 2.05, "electronic_permittivity": 4.21, "refractive_index_at_589_nm": 2.12, "birefringence_at_long_wavelengths": 0.001, "birefringence_at_589_nm": 0.001, "abbe_number": 22, "onset_of_direct_absorption_at_1_per_μm_eV": 4.17, "onset_above_band_gap_eV": 1.31, "onset_of_direct_absorption_at_10_per_μm_eV": 4.23, "direct_absorption_at_589_nm_per_μm": 0, "efficiency_of_an_ideal_solar_cell_0.5_μm_thick_by_direct_absorption_percent": 0.2}, "structure": {"cell": {"a": 6.154, "c": 7.539}, "sites": [["Rb", "1a", 0, 0, 0], ["Rb", "1b", "1/3", "2/3", 0.3356], ["Rb", "1c", "2/3", "1/3", 0.6641], ["Ce", "1a", 0, 0, 0.4968], ["U", "1b", "1/3", "2/3", 0.8348], ["U", "1c", "2/3", "1/3", 0.1665], ["O", "3d", 0.1746, 0.8254, 0.6772], ["O", "3d", 0.4964, 0.5036, 0.9965], ["O", "3d", 0.8291, 0.1709, 0.3278]], "relaxed_in": "r²SCAN+U (U = 1 eV on Ce and 1 eV on uranium)", "starting_structure": "a calculated one from the Alexandria database"}, "ground_state": {"method": "r²SCAN+U", "program": "dft", "energy_above_hull_meV_per_atom": 33, "magnetic_order": "ferromagnetic", "kind_of_order_is_decided_in_this_method": false}, "notes_on_the_results": {"notes": ["Every transition is moved up by 1.53 eV, which makes the least direct gap 2.89 eV, as in HSE06. The band gap in HSE06 is 2.86 eV, and without a phonon or the flip of a spin nothing is absorbed between the two.", "The transition across r²SCAN+U's least direct gap, at K, is forbidden or nearly so: its Kane energy 2|p|²/m is under 0.01 eV. No transition at that point up to 3.0 eV higher has a mean Kane energy of 1 eV.", "Direct absorption that is under 1 per μm, but can still matter in a thick piece, begins at the least direct gap of 2.89 eV.", "The polarisations' onsets lie close together: their spread, from where one reaches 1 per μm to where all do, is 0.02 eV.", "Up to 10 eV, the mean ε₂, smoothed, has peaks of 3.2 at 5.0 eV and 4.5 at 6.7 eV.", "Sunlight (AM1.5G) offers 2.7 mA/cm² above the band gap of 2.86 eV, of which a film 500 nm thick on a mirror, with no reflection at its front, absorbs 0.1. With only the radiative loss of a perfect absorber with that gap, a film's efficiency would be 0.2%. That is as uncertain as the absorption near the edge.", "The shift exceeds the gap that it corrects, so the strength of the absorption near the edge is uncertain. Where that absorption is strong, the index is uncertain too, even at long wavelengths. In a magnet one shift for all transitions is crude, and those within an ion's own shell, which colour many such crystals, are missing. With uranium, spin–orbit coupling could lower the edge by as much as 1.2 eV. If p, d or f levels of uranium form a band edge, spin–orbit coupling mixes them, which can brighten a weak or forbidden transition, though not one that parity forbids. r²SCAN+U misplaces the f levels of Ce and uranium, so the transitions from or to them are unreliable.", "The remaining notes are on the crystal's structure and ground state.", "The crystal's structure is within 0.1 Å of space group P-3m1.", "The crystal's relaxation began in space group P-3m1 with 15 atoms in the primitive cell, and didn't keep that symmetry.", "The magnetic order is undecided, since the lowest states are too close to rank with confidence."]}, "run_times": {"this_property": ["HSE06 single point with band energies, 2 runs (15 atoms, 36 k-points, bands at 1 k-point, spin-polarised): 88 s to 1.8 min each on 16 vCPUs (Intel Xeon).", "PBEsol+U single point, 2 runs (15 atoms, 18 k-points, spin-polarised): 17 to 20 s each on 4 vCPUs (Intel Xeon).", "PBEsol+U search for the lowest filling of the orbitals (15 atoms, 18 k-points, spin-polarised, light settings): 90 s on 4 vCPUs (Intel Xeon).", "r²SCAN+U single point with independent-particle optics, 2 runs (15 atoms, 144 k-points, spin-polarised): 2.0 min (1 k-point for the optics, 57 empty bands) and 27 min (87 empty bands) on 4 vCPUs (Intel Xeon).", "Together these used 3.0 vCPU-hours."]}}